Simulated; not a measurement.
{"formula": "Sr3MnN3", "space_group": "P6_3/m", "property": "phonon spectrum", "method": {"name": "harmonic phonons by finite displacements in r²SCAN", "program": "The DFT code for the forces and phonopy 4.13 for the interpolation, with our own scripts for the force constants and sums", "known_error": "In our tests on crystals that r²SCAN makes magnetic metals, the highest optical frequency at Γ, without any longitudinal shift, was typically 4% from the measured one and at worst 19% (12 crystals), but it gave a stable ferromagnet (hcp Co) a large imaginary mode in two programs."}, "notes": ["The force constants are from frozen waves at 4 distinct wavevectors, on a superlattice that is at least 10 Å across.", "The electrons are smeared by 0.15 eV, which weakens any anomaly that comes from the Fermi surface.", "The sums over the modes are given whether or not the crystal survives to each temperature, and leave out anharmonicity, thermal expansion, the electrons' part and the spins' part.", "The k-points can move a metal's low modes far: in our tests a denser mesh raised one by half in one metal, and made a large imaginary one real in another.", "The spectrum is that of this magnetic state, and weak moments that the real metal lacks could hide an instability.", "An instability that the Fermi surface causes between the calculated wavevectors could be missed, as could a weak one to a uniform strain.", "The Debye temperature is that of a Debye spectrum with the same mean frequency, and can lie far from the usual one, which rests on the sound waves.", "The dispersion's lines are in the reciprocal axes of the conventional cell, and run from Γ up to the wave that doubles the primitive cell. A point with * is interpolated, which is least sure for the lowest branches, and can make a real mode imaginary.", "The remaining notes are on the crystal's structure and ground state.", "r²SCAN can give a metal moments that are too large, or that the real one lacks, and can choose the wrong order."], "caution": "The crystal's structure or ground state is in some doubt; see the notes after the results.", "values": {"has_imaginary_modes": false, "highest_frequency_cm-1": 692, "optical_frequencies_at_gamma_cm-1": [87, 87, 101, 111, 111, 114, 114, 114, 122, 122, 130, 130, 135, 150, 166, 171, 188, 188, 188, 198, 198, 242, 261, 268, 268, 279, 279, 312, 329, 330, 330, 367, 367, 528, 622, 622, 628, 628, 692], "frequencies_at_zone_boundary_cm-1": {"M": [54, 69, 71, 71, 83, 93, 94, 100, 111, 113, 116, 130, 130, 131, 137, 138, 142, 144, 177, 184, 189, 199, 211, 213, 261, 264, 267, 271, 275, 279, 318, 324, 325, 340, 347, 355, 563, 573, 604, 648, 670, 678], "A": [78, 78, 78, 78, 103, 103, 103, 103, 111, 111, 133, 133, 134, 134, 134, 134, 150, 150, 190, 190, 195, 195, 195, 195, 252, 252, 295, 295, 295, 295, 344, 344, 377, 377, 377, 377, 568, 568, 616, 616, 616, 616], "L": [87, 87, 90, 90, 91, 91, 106, 106, 114, 114, 118, 118, 132, 132, 135, 135, 155, 155, 186, 186, 198, 198, 215, 215, 264, 264, 294, 294, 305, 305, 337, 337, 362, 362, 373, 373, 567, 567, 609, 609, 622, 622]}, "dispersion_cm-1": {"(ζ, 0, 0)": {"ζ = 0": [0, 0, 0, 87, 87, 101, 111, 111, 114, 114, 114, 122, 122, 130, 130, 135, 150, 166, 171, 188, 188, 188, 198, 198, 242, 261, 268, 268, 279, 279, 312, 329, 330, 330, 367, 367, 528, 622, 622, 628, 628, 692], "ζ = 1/4*": [34, 36, 54, 82, 90, 99, 99, 104, 106, 111, 119, 125, 127, 129, 137, 141, 143, 153, 174, 186, 187, 194, 204, 208, 250, 264, 268, 269, 277, 279, 315, 327, 328, 332, 359, 362, 540, 599, 609, 642, 650, 689], "ζ = 1/2": [54, 69, 71, 71, 83, 93, 94, 100, 111, 113, 116, 130, 130, 131, 137, 138, 142, 144, 177, 184, 189, 199, 211, 213, 261, 264, 267, 271, 275, 279, 318, 324, 325, 340, 347, 355, 563, 573, 604, 648, 670, 678]}, "(ζ, ζ, 0)": {"ζ = 0": [0, 0, 0, 87, 87, 101, 111, 111, 114, 114, 114, 122, 122, 130, 130, 135, 150, 166, 171, 188, 188, 188, 198, 198, 242, 261, 268, 268, 279, 279, 312, 329, 330, 330, 367, 367, 528, 622, 622, 628, 628, 692], "ζ = 1/3*": [69, 69, 73, 79, 79, 80, 91, 105, 105, 106, 128, 129, 129, 137, 137, 138, 138, 143, 181, 181, 189, 208, 208, 211, 264, 264, 267, 273, 273, 280, 321, 321, 324, 345, 345, 350, 577, 577, 582, 665, 665, 674], "ζ = 1/2": [54, 69, 71, 71, 83, 93, 94, 100, 111, 113, 116, 130, 130, 131, 137, 138, 142, 144, 177, 184, 189, 199, 211, 213, 261, 264, 267, 271, 275, 279, 318, 324, 325, 340, 347, 355, 563, 573, 604, 648, 670, 678]}, "(0, 0, ζ)": {"ζ = 0": [0, 0, 0, 87, 87, 101, 111, 111, 114, 114, 114, 122, 122, 130, 130, 135, 150, 166, 171, 188, 188, 188, 198, 198, 242, 261, 268, 268, 279, 279, 312, 329, 330, 330, 367, 367, 528, 622, 622, 628, 628, 692], "ζ = 1/4*": [43, 43, 85, 86, 86, 103, 107, 107, 114, 114, 116, 123, 123, 136, 136, 143, 145, 162, 182, 188, 191, 191, 197, 197, 245, 259, 281, 281, 288, 288, 327, 338, 352, 352, 373, 373, 530, 620, 620, 622, 622, 649], "ζ = 1/2": [78, 78, 78, 78, 103, 103, 103, 103, 111, 111, 133, 133, 134, 134, 134, 134, 150, 150, 190, 190, 195, 195, 195, 195, 252, 252, 295, 295, 295, 295, 344, 344, 377, 377, 377, 377, 568, 568, 616, 616, 616, 616]}}, "density_of_states": {"bin_width_cm-1": 40, "percent_of_modes": [0, 5, 19, 18, 9, 6, 8, 7, 9, 5, 0, 0, 0, 2, 3, 6, 3, 0]}, "mean_frequency_cm-1": 252, "mean_frequency_by_element_cm-1": {"Sr": 123, "Mn": 274, "N": 373}, "debye_temperature_of_the_mean_frequency_K": 483, "widest_gap_cm-1": 150, "branch_groups": [{"branches": 24, "range_cm-1": [0, 215], "kinetic_energy_percent": {"Sr": 74, "Mn": 17}}, {"branches": 12, "range_cm-1": [242, 378], "kinetic_energy_percent": {"N": 91}}, {"branches": 6, "range_cm-1": [528, 692], "kinetic_energy_percent": {"N": 81, "Mn": 18}}], "zero_point_energy_meV_per_atom": 46.8, "vibrational_free_energy_meV_per_atom": {"50 K": 46, "100 K": 44, "200 K": 29, "298 K": 5, "600 K": -109, "1000 K": -317}, "vibrational_entropy_J_per_K_mol_atoms": {"50 K": 2.5, "100 K": 8.6, "200 K": 19.5, "298 K": 27.5, "600 K": 43.5, "1000 K": 56.0}, "isochoric_heat_capacity_J_per_K_mol_atoms": {"50 K": 5.5, "100 K": 12.3, "200 K": 18.8, "298 K": 21.5, "600 K": 23.9, "1000 K": 24.6}, "isochoric_specific_heat_at_298_K_J_per_g_K": 0.417, "mean_on_site_force_constant_N_per_m": {"Sr": 91, "Mn": 347, "N": 135}, "rms_displacement_along_one_axis_at_298_K_Å": {"Sr": 0.091, "Mn": 0.077, "N": 0.096}, "rms_displacement_along_one_axis_at_0_K_Å": {"Sr": 0.042, "Mn": 0.04, "N": 0.063}, "rms_displacement_by_axis_at_298_K_Å": {"Sr": {"c": 0.084, "perpendicular to c": 0.095}, "Mn": {"c": 0.077, "perpendicular to c": 0.077}, "N": {"c": 0.098, "perpendicular to c": 0.096}}}, "structure": {"cell": {"a": 7.633, "c": 5.274}, "sites": [["Sr", "6h", 0.3633, 0.0889, 0.25], ["Mn", "2c", "1/3", "2/3", 0.25], ["N", "6h", 0.1203, 0.6942, 0.25]], "relaxed_in": "r²SCAN", "starting_structure": "a calculated one from the Materials Project"}, "ground_state": {"method": "r²SCAN", "program": "dft", "energy_above_hull_meV_per_atom": 0, "magnetic_order": "ferromagnetic"}, "notes_on_the_results": {"notes": ["The zone's boundary is listed only where a wave doubles the cell. The softest mode there has 80% of its kinetic energy on Sr and 13% on Mn, and moves the atoms mostly perpendicular to c. Sr moves furthest.", "The forces are those of its calculated ferromagnetic order at 0 K.", "The remaining notes are on the crystal's structure and ground state.", "Learned potentials relaxed some other structures of this formula and put them higher, and DFT didn't calculate them, so one may still be lower.", "Without a U, r²SCAN may turn an insulating nitride with moments into a metal: in our tests HSE06 opened a gap of over 0.3 eV in 12 of 40 such metals."]}, "run_times": {"this_property": ["r²SCAN single point, 40 runs (spin-polarised): from 24 s (14 atoms, 480 k-points) to 4.7 min (28 atoms, 240 k-points) on 16 vCPUs, summing to 2.0 h.", "phonopy, phonon spectrum and thermal properties from given force constants (14 atoms): 1 s on 4 vCPUs (AMD EPYC).", "phonopy, phonon density of states from given force constants (14 atoms): 2 s on 4 vCPUs (AMD EPYC).", "phonopy, phonon dispersion from given force constants (14 atoms): 1 s on 4 vCPUs (AMD EPYC).", "Together these used 32 vCPU-hours."]}}